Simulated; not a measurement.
{"formula": "C15H10Cl3NO2", "space_group": "P-1", "property": "spin–orbit splittings at the band edges", "method": {"name": "r²SCAN with spin–orbit coupling", "program": "dft", "known_error": "In our tests on 11 semiconductors with no atom heavier than tellurium, r²SCAN's split-off energies were typically 5% under the measured ones (in Carrier and Wei, arXiv:cond-mat/0403409), while its gaps are usually too narrow, and its spin splittings have had only one test against measurement (Sakano et al., arXiv:1205.3005)."}, "notes": ["The bands, and so the gap, were made self-consistent with spin–orbit coupling, with no atom moved.", "The crystal has an inversion, which with time reversal keeps every level twofold, so no band's spins are split.", "Coordinates of k are in the reciprocal axes of the conventional cell.", "The remaining notes are on the crystal's structure and ground state.", "In a crystal of molecules, the gap in r²SCAN+rVV10 was typically 35 to 45% narrower than by G₀W₀ in our tests."], "caution": "The crystal's structure or ground state is in some doubt; see the notes after the results.", "structure": {"cell": {"a": 7.404, "b": 9.745, "c": 10.754, "alpha": 69.12, "beta": 74.66, "gamma": 72.12}, "sites": [["C", "2i", 0.0339, 0.319, 0.1149], ["C", "2i", 0.0044, 0.8191, 0.0175], ["C", "2i", 0.1135, 0.2377, 0.0226], ["C", "2i", 0.0648, 0.7527, 0.4296], ["C", "2i", 0.1033, 0.7177, 0.5574], ["C", "2i", 0.1331, 0.6467, 0.359], ["C", "2i", 0.1631, 0.6524, 0.8335], ["C", "2i", 0.2133, 0.575, 0.6181], ["C", "2i", 0.2401, 0.5047, 0.4176], ["C", "2i", 0.2014, 0.7934, 0.9667], ["C", "2i", 0.2617, 0.546, 0.7511], ["C", "2i", 0.283, 0.4663, 0.5465], ["C", "2i", 0.2795, 0.7095, 0.8766], ["C", "2i", 0.4327, 0.9418, 0.3513], ["C", "2i", 0.4725, 0.2062, 0.5555], ["H", "2i", -0.0585, 0.8831, 0.0893], ["H", "2i", 0.0518, 0.8015, 0.611], ["H", "2i", 0.1031, 0.6744, 0.2585], ["H", "2i", 0.2657, 0.2219, -0.0182], ["H", "2i", 0.2924, 0.4218, 0.3638], ["H", "2i", 0.2798, 0.97, 0.3933], ["H", "2i", 0.2943, 0.8366, 0.9986], ["H", "2i", 0.413, 0.3111, 0.7008], ["H", "2i", 0.4329, 0.6858, 0.8385], ["H", "2i", 0.4967, 0.0297, 0.3491], ["O", "2i", 0.3873, 0.4365, 0.7979], ["O", "2i", 0.4796, 0.2095, 0.4395], ["N", "2i", 0.3875, 0.323, 0.6082], ["Cl", "2i", 0.0692, 0.0684, 0.6454], ["Cl", "2i", 0.1866, 0.3934, 0.157], ["Cl", "2i", 0.4508, 0.9452, 0.1808]], "relaxed_in": "r²SCAN+rVV10", "starting_structure": "a measured one from the Crystallography Open Database"}, "values": {"r²SCAN_gap_without_the_coupling_eV": 2.69, "r²SCAN_gap_with_the_coupling_eV": 2.69, "valence_top_at": "zone-boundary point k = (0.5, 0.5, 0)", "conduction_bottom_at": "zone-boundary point k = (0, 0.5, 0.5)", "valence_spin_splitting_meV": 0, "valence_spin_splitting_coefficient_α_eV_Å": 0, "conduction_spin_splitting_meV": 0, "conduction_spin_splitting_coefficient_α_eV_Å": 0}, "ground_state": {"method": "r²SCAN+rVV10", "program": "dft", "energy_above_hull_meV_per_atom": 282, "magnetic_order": "none"}, "notes_on_the_results": {"notes": ["Without the coupling, neither edge is a threefold level that lies clear of the other bands, so no split-off energy is given.", "The remaining notes are on the crystal's structure and ground state.", "The crystal's relaxation moved far from the starting structure.", "Its volume ends 7% smaller than in the measured structure from which it began. The calculation leaves out thermal and zero-point expansion."]}, "run_times": {"this_property": ["r²SCAN single point, 2 runs (62 atoms): 14 s (18 k-points) and 31 s (60 k-points) on 16 vCPUs (Intel Xeon).", "r²SCAN single point with band energies, 2 runs (62 atoms, 18 k-points): 38 s (bands at 66 k-points) and 63 s (bands at 96 k-points) on 16 vCPUs (Intel Xeon).", "r²SCAN+SOC single point with band energies (62 atoms, 18 k-points, with a search for the band edges over many further k-points): 42 s on 16 vCPUs (Intel Xeon).", "Together these used 50 vCPU-minutes."]}}